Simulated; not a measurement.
{"guest": "O", "face": "Rh(111)", "about": "O on the face and between the atoms under it. That bears on whether it gathers at the face of a growing film of Rh, or is buried in it. The face was cut from the crystal with a = 3.81 Å. In r²SCAN+rVV10 a thinner clean slab has a lower magnetic state, which isn't used.", "coverage": "6 O atoms in the cell, or 10.6 on each nm². One goes under the face while the others stay on their sites.", "method": "Plane-wave PAW DFT in VASP 6.6.1, with its usual datasets at 450 eV. rev-vdW-DF2 made the structures, from the proposals of the learned potential PET-MAD. RPBE, BEEF-vdW and r²SCAN+rVV10 are single points on those, with all lengths scaled to each one's own lattice. The face is an ideal one, in a small cell with no other defect, and energies are electronic unless they say otherwise. The slab is Rh54, 10.9 Å thick with its lowest 18 atoms held, in a cell of 0.56 nm² by 24.5 Å. Its k-mesh is 3×3 for structures and 4×4 shifted for energies, which are extrapolated from a Gaussian smearing of 0.2 eV, and have a dipole correction. The slab's runs have no spin, and each state was tested for a magnet from one start in rev-vdW-DF2. Against rev-vdW-DF2's, lengths are +1.2% in RPBE, +1.2% in BEEF-vdW, -0.3% in r²SCAN+rVV10. A depth is measured from the surface that a ball of radius 4 Å traces as it rolls over the film's nuclei. An atom is on the face where that is negative, shallow down to 2.15 Å, and deep from there to 4.3 Å.", "search": "PET-MAD relaxed 64 layers on the lone atom's sites, and DFT 3 of them. The layer is the lowest whose atoms all stay apart and on the face. The atom that goes under is PET-MAD's most weakly bound, among those whose removal moves no other by over 0.9 Å, if there are any. PET-MAD relaxed 340 starts of that atom, on the face and under it, and found 59 minima that leave the other atoms on their sites. DFT relaxed the lowest few of each zone, and also started in up to three shallow holes where PET-MAD has no minimum. A zone's state is the lowest that ended there. Any structure in which whole planes of the film had slid was set aside, even if lower, since these values are for the unfaulted film. PET-MAD then tried 96 bands between near minima, and 48 pushes of the atom. A top is the highest saddle that DFT converged on the lowest route that was found between two states, and was followed down on both sides. A route may begin at any site on the face whose depth is less than −0.8 Å, since moves along the face are taken to be easier. A lower state or route may exist, and a hop this near the face needn't have the bulk's barrier. Last, as a test, each buried state with a film atom over 0.6 Å off its clean site was shaken at random, by about 0.08 Å an atom, and relaxed again. One such shake can miss an unstable state.", "known_errors": ["Our check against measurements, mostly quoted ones, had only lone atoms in pure metals, with no halogen and only two on a lattice site. It added the interstitials' zero-point energies. For the deepest H's energy against the enthalpy of solution in the bulk, in 14 cases (H), rev-vdW-DF2 was off by a mean 0.11 eV (24% of their mean size), and by 21% in the changes between them, which met our mark. The first figure is 42% in RPBE, 52% in BEEF-vdW and 23% in r²SCAN+rVV10. For the face's state against the deepest, beside the enthalpy of segregation, in 15 cases (C, S, Si and H), rev-vdW-DF2 was off by a mean 0.29 eV (23% of their mean size), and by 56% in the changes between them, which missed our mark. The first figure is 25% in RPBE, 25% in BEEF-vdW and 30% in r²SCAN+rVV10. Those on a lattice site were off by 0.70 eV (50%) and 0.75 eV (79%), against measurements that we had marked beforehand as weak.", "For the barriers against measured ones, most of which are of diffusion in the bulk and were set beside the inner hop's, in 15 cases (C, H, N and O), rev-vdW-DF2 was off by a mean 0.24 eV (18% of their mean size), and by 34% in the changes between them, which missed our mark. The first figure is 17% in RPBE, 19% in BEEF-vdW and 19% in r²SCAN+rVV10.", "In random samples, the differences between a case's states and tops moved by a mean 0.01 eV (1% of their mean size) and at most 0.10 eV, in 174 cases, with two more k-points each way in rev-vdW-DF2. Lone atoms' formation energies then moved by a mean 0.01 eV (1% of their mean size) and at most 0.14 eV, in 171 cases. The Bader charges' grid wasn't tested.", "Our DFT code, a second code with its own datasets, differed on the energies between states and tops by a mean 0.02 eV (1% of their mean size) and at most 0.14 eV, in 122 cases, and in r²SCAN+rVV10 by a mean 0.02 eV (1% of their mean size) and at most 0.15 eV, in 122 cases. It didn't repeat the formation energies.", "On lattice sites, a larger slab moved those differences in rev-vdW-DF2 by a mean 0.11 eV (13% of their mean size) and at most 0.53 eV, in 18 cases, and the formation energies by a mean 0.09 eV (5% of their mean size) and at most 0.59 eV, in 20 cases.", "Between the atoms, a larger slab moved those differences in rev-vdW-DF2 by a mean 0.08 eV (4% of their mean size) and at most 0.37 eV, in 9 cases, and the formation energies by a mean 0.05 eV (4% of their mean size) and at most 0.20 eV, in 9 cases.", "With three times the starts, on the same potential, 1 of 119 states and 1 of 15 tops were new or over 0.05 eV lower."], "states": {"on the face": {"mean_formation_energy_eV": {"from": "H2O less H2, in the gas", "rev-vdW-DF2": 0.65, "RPBE": 1.05, "BEEF-vdW": 0.85, "r²SCAN+rVV10": 0.66, "range": "0.40 eV, 50% of their mean size", "signs": "agree"}, "in_rev-vdW-DF2": {"depth_Å": -1.55, "height_over_the_clean_face's_outermost_atoms_Å": 1.36, "nearest_neighbours_Å": {"Rh": [1.99, 1.99, 2.01]}, "nearest_other_guest_Å": 2.88, "bader_charge_e": -0.66, "largest_move_of_a_film_atom_Å": 0.24, "strain_energy_of_the_film_without_its_guests_on_the_structures_mesh_eV": 0.46, "wavenumbers_cm-1": "402 410 524", "it_and_its_neighbours_Å": "O 0.00 0.00 1.36; Rh -0.10 -1.50 0.06; Rh 1.25 0.84 0.06; Rh -1.44 0.83 0.23; O -0.12 -2.99 1.35; O 2.53 1.60 1.35; O -2.88 0.06 1.34; O 3.85 -2.22 1.31; O -1.49 2.46 1.34"}}, "shallow": {"energy_over_that_on_the_face_eV": {"rev-vdW-DF2": 1.69, "RPBE": 1.67, "BEEF-vdW": 1.53, "r²SCAN+rVV10": 1.66, "range": "0.16 eV, 10% of their mean size", "signs": "agree"}, "in_rev-vdW-DF2": {"depth_Å": 0.67, "height_over_the_clean_face's_outermost_atoms_Å": -0.5, "nearest_neighbours_Å": {"Rh": [1.91, 1.94, 1.94, 1.94]}, "nearest_other_guest_Å": 2.6, "bader_charge_e": -0.84, "largest_move_of_a_film_atom_Å": 0.72, "strain_energy_of_the_film_without_its_guests_on_the_structures_mesh_eV": 2.59, "wavenumbers_cm-1": "510 578 691", "it_and_its_neighbours_Å": "O 0.00 0.00 -0.50; Rh -0.04 0.02 -2.41; Rh 0.02 1.72 0.39; Rh -1.48 -0.87 0.39; Rh 1.30 -0.75 0.72; O 2.87 0.17 1.54; O 1.28 -2.57 1.54; O -0.06 3.27 1.48; O -1.53 0.88 1.41; O -2.86 -1.59 1.48"}}, "deep": {"energy_over_that_on_the_face_eV": {"rev-vdW-DF2": 2.21, "RPBE": 2.16, "BEEF-vdW": 2.06, "r²SCAN+rVV10": 2.19, "range": "0.15 eV, 7% of their mean size", "signs": "agree"}, "in_rev-vdW-DF2": {"depth_Å": 3.65, "height_over_the_clean_face's_outermost_atoms_Å": -3.57, "nearest_neighbours_Å": {"Rh": [1.92, 1.92, 1.92, 1.93]}, "nearest_other_guest_Å": 5.31, "bader_charge_e": -0.81, "largest_move_of_a_film_atom_Å": 0.53, "strain_energy_of_the_film_without_its_guests_on_the_structures_mesh_eV": 2.28, "wavenumbers_cm-1": "560 562 602", "it_and_its_neighbours_Å": "O 0.00 0.00 -3.57; Rh -1.50 0.87 -4.40; Rh 1.50 0.87 -4.40; Rh 0.00 -1.73 -4.40; Rh 0.11 -0.06 -1.64; O 2.79 0.17 1.50; O 1.25 -2.50 1.50; O 0.02 3.16 1.48; O -1.48 0.85 1.46; O -2.73 -1.60 1.48"}}}, "barriers": {"rates": "By transition-state theory for one atom, at kT/h over the highest in free energy of the top and the two states, with no tunnelling or count of equivalent paths. Only that atom vibrates, harmonically and as in rev-vdW-DF2, with modes under 50 cm⁻¹ raised to that. At a top it has the two modes across its own motion.", "°C": [200, 300, 400], "from the face to the shallow state": {"route": "PET-MAD's route has 2 saddles, of which DFT tried the highest 2. DFT tried the tops of 3 routes.", "inward": {"barrier_eV": {"rev-vdW-DF2": 2.17, "RPBE": 2.06, "BEEF-vdW": 1.89, "r²SCAN+rVV10": 2.19, "range": "0.30 eV, 14% of their mean size"}, "rev-vdW-DF2_zero_point_change_to_the_top_eV": -0.03, "rev-vdW-DF2_prefactor_at_300_°C_per_s": "8.0e+12", "log10_rate_constant_per_s": {"rev-vdW-DF2": [-10.0, -6.0, -3.1], "RPBE": [-8.8, -5.0, -2.3], "BEEF-vdW": [-6.9, -3.4, -1.0], "r²SCAN+rVV10": [-10.2, -6.1, -3.3], "range": [3.3, 2.7, 2.3]}}, "outward": {"barrier_eV": {"rev-vdW-DF2": 0.48, "RPBE": 0.39, "BEEF-vdW": 0.35, "r²SCAN+rVV10": 0.53, "range": "0.18 eV, 41% of their mean size"}, "rev-vdW-DF2_zero_point_change_to_the_top_eV": -0.05, "rev-vdW-DF2_prefactor_at_300_°C_per_s": "1.2e+13", "log10_rate_constant_per_s": {"rev-vdW-DF2": [8.5, 9.3, 9.9], "RPBE": [9.5, 10.1, 10.6], "BEEF-vdW": [9.8, 10.5, 10.9], "r²SCAN+rVV10": [7.9, 8.9, 9.6], "range": [1.9, 1.6, 1.3]}}, "top_in_rev-vdW-DF2": {"depth_Å": -0.12, "height_over_the_clean_face's_outermost_atoms_Å": 0.46, "nearest_neighbours_Å": {"Rh": [1.93, 2.02, 2.02]}, "nearest_other_guest_Å": 2.59, "bader_charge_e": -0.77, "largest_move_of_a_film_atom_Å": 1.77, "strain_energy_of_the_film_without_its_guests_on_the_structures_mesh_eV": 3.31, "wavenumbers_cm-1": "378 523", "it_and_its_neighbours_Å": "O 0.00 0.00 0.46; Rh 1.34 -0.78 1.61; Rh -0.60 1.90 0.14; Rh -1.95 -0.43 0.14; O 2.48 0.79 1.57; O 0.55 -2.54 1.57; O -0.57 3.45 1.35; O -2.12 1.23 1.29; O -3.27 -1.23 1.35"}, "minima_on_its_two_sides_in_rev-vdW-DF2": {"outer": {"is": "with one of the film's atoms moved by over 1.5 Å", "depth_Å": -0.8, "eV_against_the_top_on_the_structures_mesh": -0.09}, "inner": {"is": "shallow", "depth_Å": 0.66, "eV_against_the_top_on_the_structures_mesh": -0.47}}}, "from the shallow state to the deep state": {"route": "PET-MAD's route has 4 saddles, of which DFT tried the highest 3. DFT tried the tops of 2 routes.", "inward": {"barrier_eV": {"rev-vdW-DF2": 2.05, "RPBE": 1.83, "BEEF-vdW": 1.87, "r²SCAN+rVV10": 2.11, "range": "0.28 eV, 14% of their mean size"}, "rev-vdW-DF2_zero_point_change_to_the_top_eV": -0.03, "rev-vdW-DF2_prefactor_at_300_°C_per_s": "8.3e+12", "log10_rate_constant_per_s": {"rev-vdW-DF2": [-8.6, -4.8, -2.2], "RPBE": [-6.3, -2.9, -0.5], "BEEF-vdW": [-6.8, -3.3, -0.9], "r²SCAN+rVV10": [-9.3, -5.4, -2.6], "range": [3.0, 2.5, 2.1]}}, "outward": {"barrier_eV": {"rev-vdW-DF2": 1.53, "RPBE": 1.34, "BEEF-vdW": 1.35, "r²SCAN+rVV10": 1.57, "range": "0.23 eV, 16% of their mean size"}, "rev-vdW-DF2_zero_point_change_to_the_top_eV": -0.02, "rev-vdW-DF2_prefactor_at_300_°C_per_s": "8.1e+12", "log10_rate_constant_per_s": {"rev-vdW-DF2": [-3.2, -0.4, 1.6], "RPBE": [-1.1, 1.4, 3.1], "BEEF-vdW": [-1.2, 1.3, 3.0], "r²SCAN+rVV10": [-3.6, -0.7, 1.3], "range": [2.5, 2.1, 1.8]}}, "top_in_rev-vdW-DF2": {"depth_Å": 2.32, "height_over_the_clean_face's_outermost_atoms_Å": -1.98, "nearest_neighbours_Å": {"Rh": [1.83, 1.88, 1.88]}, "nearest_other_guest_Å": 3.84, "bader_charge_e": -0.8, "largest_move_of_a_film_atom_Å": 0.85, "strain_energy_of_the_film_without_its_guests_on_the_structures_mesh_eV": 3.82, "wavenumbers_cm-1": "601 735", "it_and_its_neighbours_Å": "O 0.00 0.00 -1.98; Rh 1.54 0.82 -1.44; Rh -0.20 -1.86 -2.18; Rh -1.70 0.77 -2.23; O -3.99 0.92 1.51; O 2.41 -1.91 1.55; O -2.84 -2.98 1.51; O -0.41 1.73 1.58; O -1.52 -0.86 1.44"}, "minima_on_its_two_sides_in_rev-vdW-DF2": {"outer": {"is": "shallow", "depth_Å": 1.66, "eV_against_the_top_on_the_structures_mesh": -1.52}, "inner": {"is": "deep", "depth_Å": 3.11, "eV_against_the_top_on_the_structures_mesh": -0.8}}}}, "run_times": ["rev-vdW-DF2 single points on a crystal at several volumes in VASP (1 atoms): 361 s on 16 vCPUs (AMD EPYC).", "RPBE single points on a crystal at several volumes in VASP (1 atoms): 28 s on 16 vCPUs (Intel Xeon).", "BEEF-vdW single points on a crystal at several volumes in VASP (1 atoms): 242 s on 16 vCPUs (Intel Xeon).", "r²SCAN+rVV10 single points on a crystal at several volumes in VASP (1 atoms): 82 s on 16 vCPUs (AMD EPYC).", "a search with the learned potential PET-MAD, 9 runs (54 to 60 atoms): 18 to 7,116 s each on 16 vCPUs (AMD EPYC, Intel Xeon).", "rev-vdW-DF2 relaxation of a slab in VASP, with the learned potential PET-MAD choosing the steps, 19 runs (54 to 60 atoms): 902 to 4,222 s each on 16 vCPUs (AMD EPYC, Intel Xeon).", "rev-vdW-DF2 single point on a slab in VASP, with Bader's charges by critic2, 11 runs (54 to 60 atoms): 708 to 1,375 s each on 16 vCPUs (AMD EPYC, Intel Xeon).", "RPBE, BEEF-vdW and r²SCAN+rVV10 single points on a slab in VASP, 6 runs (54 to 60 atoms): 2,144 to 6,890 s each on 16 vCPUs (AMD EPYC, Intel Xeon).", "rev-vdW-DF2 test for spin in VASP (54 atoms): 7,492 s on 16 vCPUs (AMD EPYC).", "rev-vdW-DF2 test for spin, force constants of a guest, and single point without it in VASP, 5 runs (60 atoms): 3,725 to 5,799 s each on 16 vCPUs (AMD EPYC, Intel Xeon).", "rev-vdW-DF2 search for a saddle in VASP, with the learned potential PET-MAD choosing the steps, 10 runs (60 atoms): 1,776 to 4,938 s each on 16 vCPUs (AMD EPYC, Intel Xeon).", "rev-vdW-DF2 relaxations from a saddle's two sides in VASP, with the learned potential PET-MAD choosing the steps, 3 runs (60 atoms): 3,780 to 6,667 s each on 16 vCPUs (AMD EPYC, Intel Xeon).", "rev-vdW-DF2 relaxation of a molecule, and its single points in four functionals, in VASP, 2 runs (2 to 3 atoms): 132 to 209 s each on 16 vCPUs (AMD EPYC)."]}